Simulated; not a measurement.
{"formula": "CdZn3S4", "space_group": "P-43m", "property": "point defect", "of": {"defect": "In on Cd's site"}, "method": {"name": "r²SCAN supercell at one k-point, searched from several starting structures in PBEsol, corrected for its size, and set against HSE06's band edges", "program": "VASP 6.6.1, with our DFT code for the band edges and the permittivity, and pydefect 0.10.1 for the correction", "known_error": "Twenty donors' levels were 0.15 eV from measured ones on average, but the seven deeper than 0.1 eV were 0.4 off and the worst 1.4; formation energies were 0.5 eV off for Schottky and Frenkel pairs, nearly all in halides, and a like calculation of neutral oxygen vacancies was 0.8 eV off."}, "notes": ["Charges from +1 to −1 were calculated, in a supercell of 48 atoms whose images lie 9.5 Å apart. There, at one mean-value k-point, away from Γ, VASP relaxed eleven defect structures with PBEsol, and then, with r²SCAN, the best at each charge that the defect held. A relaxation stops, often at its first step in the second functional, once it is predicted to gain under 4 meV more in the first or 8 meV in the second, and that gain is counted. One that runs out of steps may have up to 50 meV left. The size correction (after Kumagai and Oba) uses a static permittivity of 8.8.", "The remaining notes are on the crystal's structure and ground state.", "The gap in r²SCAN is typically 20 to 30% too narrow, by our tests."], "caution": "Some of these results are doubtful; see the notes after them.", "values": {"host_band_gap_eV": 2.94, "stable_charges": [1, 0], "further_charges_may_be_stable": true, "transition_levels": [{"charges": "+1/0", "above_valence_band_eV": null, "below_conduction_band_eV": null}], "formation_energy_with_fermi_level_at_valence_band_top_eV": {"+1": -1.75, "0": null, "-1": 4.6}, "formation_energy_with_fermi_level_in_mid_gap_eV": -0.28, "growth_for_these_energies": {"favours_the_defect": "most", "chemical_potentials_from_elements_at_0_K_eV": {"In": 0.0, "Cd": -0.21}, "in_equilibrium_with": ["the phases into which the crystal would decompose, in its place", "solid CdS from the Materials Project", "solid InS from the Materials Project"]}, "unpaired_electrons": {"+1": 0, "0": 1}}, "structure": {"cell": {"a": 5.511}, "sites": [["Cd", "1a", 0, 0, 0], ["Zn", "3c", 0, 0.5, 0.5], ["S", "4e", 0.2625, 0.2625, 0.2625]], "relaxed_in": "r²SCAN", "starting_structure": "a calculated one from the Materials Project"}, "ground_state": {"method": "r²SCAN", "program": "our DFT code", "energy_above_hull_meV_per_atom": 18, "magnetic_order": "none"}, "notes_on_the_results": {"notes": ["Aligned by the mean electrostatic potential, HSE06's valence-band top lies 0.44 eV below r²SCAN's, and its conduction-band bottom 0.20 eV above r²SCAN's, whose gap is 2.30 eV with the supercell's settings. Unless it is said below, a deep level stays put while those edges move, so its depth changes by that edge's shift.", "It isn't known whether the defect can turn negative.", "At a charge of +1, it has 4 S at 2.47 Å, where Cd had 4 S at 2.51 Å. At a charge of 0 the defect has the localised electron. 39% of its orbital is on one In, with 49% in all on four S nearby. The In's 4 bonds to S, of 2.47 Å, lengthen by 0.16 Å.", "At a charge of −1 it or the atoms near it can rearrange, but the best such structure that was found misses being stable by 0.55 eV where it comes nearest: it has 3 S at 2.65 Å and 3 Zn at 3.03 Å, where Cd had 4 S at 2.51 Å (of which 1 S is now 3.26 Å away), and lies 1.1 Å off the site.", "These energies put the crystal 18 meV per atom above its competing phases of other formulas, which is within the functional's error, so it is taken as level with them, which narrows the chemical potentials' range or fixes them.", "These further numbers aren't settled. The distortion that traps the electron costs 0.71 eV, so that its light would peak at 2.15 eV.", "At a charge of 0 the electron is loosely trapped. In our tests such ones came out up to 1.1 eV deeper than in HSE06, so that charge's energy and levels aren't settled.", "These numbers aren't settled, and are only for information. With the Fermi level at the valence-band top, the formation energy came out at 1.11 eV at a charge of 0. A localised carrier's energy is from an orbital of the distorted cell without it, and moves with its band edge from r²SCAN to HSE06. Counted from the valence-band top, the runs put the level (+1/0) at 2.86 eV.", "With the Fermi level less than 1.75 eV above the valence-band top its energy is below zero, so it would form until it had pushed the Fermi level back.", "Only the nearest neighbours are listed, so longer bonds may be left out. HSE06 often makes so wide a gap too narrow, by a few tenths of an eV or, in the widest, by over 2 eV, so levels may lie further from one edge or both than is given, and one just inside the true gap may be missed. The edges' error also passes into the formation energies of charged states, and of those with a shallow or localised carrier."]}, "run_times": {"this_property": ["Our DFT code, r²SCAN single point (8 atoms, 54 k-points): 9 s on 4 vCPUs (Intel Xeon).", "Our DFT code, HSE06 single point with band energies (8 atoms, 54 k-points, bands at 1 k-point): 18 s on 16 vCPUs (AMD EPYC).", "Our DFT code, r²SCAN single point with band energies (8 atoms, 108 k-points, bands at 4 k-points): 9 s on 4 vCPUs (AMD EPYC).", "Our DFT code, r²SCAN DFPT Γ-point phonons, permittivity and Born charges with their ground state (8 atoms, 5×5×5 k-mesh, further k-points of its own for the field's response): 16 s on 16 vCPUs (AMD EPYC).", "pydefect, finite-size charge corrections, 15 runs: 2 to 3 s each on 4 vCPUs, summing to 33 s.", "Its runs, timed or not, include those on the perfect crystal, and any on an element, but not those behind its hull of competing phases."]}}